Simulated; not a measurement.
{"formula": "CuHg2AlSe4", "space_group": "I-4", "property": "Pockels effect", "method": {"name": "r²SCAN perturbation theory for χ⁽²⁾, the Raman tensors and the Born charges, and r²SCAN+rVV10 finite displacements for the vibrations at Γ, in a clamped cell at 0 K and at low optical frequency", "program": "The DFT code, with our own scripts for combining those by Veithen, Gonze and Ghosez's formula", "known_error": "The error of these figures isn't known, since our tests against measurement counted no such run."}, "notes": ["Copper's filled 3d levels lie too high in r²SCAN, which often makes the gap far too narrow, so the electrons' response may be several times too large.", "The values leave out spin–orbit coupling.", "The remaining notes are on the crystal's structure and ground state.", "The ground state's two gaps alone don't show whether spin–orbit coupling has inverted the bands.", "r²SCAN+rVV10 puts Cu's and Ag's filled d levels too high, so such a compound's gap is typically 0.6 to 1.1 eV too narrow, and can close."], "structure": {"cell": {"a": 5.887, "c": 11.466}, "sites": [["Cu", "2a", 0, 0, 0], ["Hg", "2b", 0, 0, 0.5], ["Hg", "2c", 0, 0.5, 0.25], ["Al", "2d", 0, 0.5, 0.75], ["Se", "8g", 0.21, 0.2506, 0.8758]], "relaxed_in": "r²SCAN+rVV10", "starting_structure": "a calculated one from the Alexandria database"}, "values": {"largest_r_pm_per_V": null, "largest_n3r_pm_per_V": null, "largest_n3r_over_the_permittivity_along_the_field_pm_per_V": null}, "ground_state": {"method": "r²SCAN+rVV10", "program": "dft", "energy_above_hull_meV_per_atom": 7, "magnetic_order": "none"}, "notes_on_the_results": {"notes": ["This run failed a check, so its figures are only in these notes, as calculated, and aren't given as values. In r²SCAN+rVV10 the gap is only 0.15 eV, which is too small for us to rely on a response of third order. In r²SCAN+rVV10 the least direct gap is only 0.15 eV, which is too small for us to rely on a response of third order. In r²SCAN+rVV10 the least direct gap is only 0.15 eV, which is too small for us to rely on the response to a field.", "The electrons' response keeps r²SCAN's own gap, which is about 0.2 eV on its k-mesh, though a mesh can miss the band edges. The cell is clamped, as above its acoustic resonances, so the part that a piezoelectric strain adds is left out.", "r in pm/V, with its electrons' and its ions' parts in brackets, and x, y and z along a, b and c: r₆₃ = +9.06 (+2.22, +6.83), r₄₁ = +5.32 (+2.48, +2.85), r₁₃ = −1.53 (+1.81, −3.34), r₅₁ = +1.27 (+2.02, −0.75), and symmetry gives the rest.", "The largest coefficient for any polarisation of the light and direction of the field is 9.18 pm/V, for light polarised at θ = 90° from z and φ = −40° from x, and a field along c. The clamped permittivity along that field is 20.6.", "Of that coefficient, taken as positive, the electrons give +1.89 pm/V and the ions +7.29. The ions' largest parts come from the vibrations at 45 cm⁻¹ (+4.60 pm/V, with its kinetic energy 67% on Hg and 23% on Se), 133 cm⁻¹ (+1.74 pm/V, with 44% on Cu, 41% on Se and 13% on Hg) and 38 cm⁻¹ (+1.73 pm/V, with 56% on Hg, 23% on Se and 20% on Cu).", "The electrons' refractive index n at low frequency is 3.437 for light polarised across c and 3.256 along it. A field E changes the refractive index n by −n³rE/2.", "The product n³r reaches 373 pm/V, for about the same light and field as r.", "The ratio of n³r to the clamped permittivity along the field reaches 18.1 pm/V, for about the same light and field as r."]}, "run_times": {"this_property": ["r²SCAN DFPT Raman tensors and χ⁽²⁾ with their ground state (8 atoms, 4×4×4 k-mesh, 13×13×13 k-mesh for the density and further k-points of its own for the field's response): 11 min on 16 vCPUs (AMD EPYC).", "r²SCAN+rVV10 finite-difference Γ-point phonons with their ground state (8 atoms, 200 k-points): 1.9 min on 16 vCPUs (AMD EPYC).", "r²SCAN DFPT permittivity and Born charges with their ground state (8 atoms, 200 k-points, 12×12×12 k-mesh for the density and further k-points of its own for the field's response): 91 s on 16 vCPUs (AMD EPYC).", "Together these used 4.0 vCPU-hours."]}}